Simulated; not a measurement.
{"formula": "Rb2Pm2PaS6", "space_group": "C2/m", "property": "magnetic ground state among collinear orders", "method": {"name": "r²SCAN+rVV10", "program": "our DFT code", "known_error": "On compounds of Ce, Yb and the actinides in our tests, it told rightly whether a magnet has a net moment or is an antiferromagnet in 29 of 41, and gave moments to 30 of 43 that have no magnetic order. Its competing phases and elements may have used any of our builds. Put on one zero, their energies agreed within 0.13 meV per atom in nine of ten, but about one magnetic run in fifty ended in another state."}, "notes": ["The moments are spins alone, and a site's is that within a sphere whose radius is about 0.4 of its atom's shortest bond.", "The values with spin–orbit coupling rest on a further run, with no atom moved and the spins started along c. All the others leave it out. That run, and the one without it on the same k-points, are VASP's in r²SCAN, since our DFT code can't add it with our PAW files that hold 4f electrons in the core. VASP's hold them there too.", "Few compounds of Pa have been made, so a missing competing phase is likelier than usual.", "Pm is calculated as trivalent, with its 4f electrons held in the core, so their moment and levels are left out. Its PAW file is pslibrary's, regenerated with an added f projector that was set by agreement with VASP.", "A partly filled 5f shell has several states in r²SCAN, and a calculation can end in one that is up to 0.1 eV per atom above the lowest, with another gap and another ranking of the magnetic orders.", "The moments on protactinium are the spins alone, without the orbital moment, which opposes the spin and is usually as large or larger. The real moments on protactinium, and their order, may be quite different, or they may vanish.", "r²SCAN puts the filled 5f levels of protactinium too high and the empty ones too low, so the real gap may be much wider than r²SCAN's.", "The ground state's values with spin–orbit coupling are our DFT code's without it, plus the changes that VASP finds in r²SCAN, since our DFT code can't add it with our PAW files that hold 4f electrons in the core."], "caution": "Some of these results are doubtful; see the notes after them.", "structure": {"cell": {"a": 7.129, "b": 12.304, "c": 8.102, "beta": 107.3}, "sites": [["Rb", "4g", 0, 0.1695, 0], ["Pm", "4h", 0, 0.3341, 0.5], ["Pa", "2c", 0, 0, 0.5], ["S", "4i", 0.257, 0, 0.3076], ["S", "8j", 0.2262, 0.163, 0.6923]], "relaxed_in": "r²SCAN+rVV10", "starting_structure": "a calculated one from the Alexandria database"}, "values": {"magnetic_order_without_4f_moments": "ferromagnetic", "kind_of_order_is_decided_in_this_method": false, "net_moment_without_4f_moments_μB_per_formula_unit": 1.0, "magnetisation_without_4f_moments_T": 0.034, "site_moments_without_4f_moments_μB": {"Pa": 0.89}, "with_spin_orbit": {"sizes_of_spin_moments_without_4f_moments_μB": {"Pa": 0.87}, "net_spin_moment_without_4f_moments_μB_per_formula_unit": 0.95}, "without_it_on_the_same_k_points": {"sizes_of_spin_moments_without_4f_moments_μB": {"Pa": 0.91}, "net_spin_moment_without_4f_moments_μB_per_formula_unit": 1.0}, "list_of_orders": [{"order": "parallel spins", "energy_meV_per_magnetic_atom": 0}, {"order": "spins opposed in none of the Pa–Pa pairs at 7.11 Å and all at 8.10 Å", "energy_meV_per_magnetic_atom": 0.0}, {"order": "spins opposed in half of the Pa–Pa pairs at 7.11 Å and none at 8.10 Å", "energy_meV_per_magnetic_atom": 2.9}, {"order": "spins opposed in half of the Pa–Pa pairs at 7.11 Å and all at 8.10 Å", "energy_meV_per_magnetic_atom": 2.9}, {"order": "spins opposed in all of the Pa–Pa pairs at 7.11 Å and none at 8.10 Å", "energy_meV_per_magnetic_atom": 3.2}]}, "ground_state": {"method": "r²SCAN+rVV10", "program": "our DFT code", "energy_above_hull_meV_per_atom": 17}, "notes_on_the_results": {"notes": ["By their coarse meshes of k-points, the list's energies can be several meV off.", "The magnetic order is undecided, since the lowest states are too close to rank with confidence. One of them has opposed spins and no net moment, and the values are for another.", "This is the lowest state found from eight collinear starts. The list's distances and energies, per Pa, are from rougher runs with fewer k-points, on the structure relaxed from parallel spins. With the full k-points, and relaxed only where that promised a gain, the best other state lies within 0.1 meV per Pa of it. In the rougher runs, an opposed order at +3.3 meV per Pa has a gap in r²SCAN+rVV10 that is 0.07 eV wider than parallel spins'. The list leaves out further states, from +3.1 up.", "The ground state's band edges weren't searched for again with spin–orbit coupling, so its gap with that may be too wide."]}}